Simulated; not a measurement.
{"formula": "TiIr2Cu", "space_group": "P4/mmm", "property": "magnetic moments under pressure", "method": {"name": "r²SCAN, from cells of slightly less and more volume with the shape and atoms relaxed, at 0 K", "program": "dft", "known_error": "In our tests of r²SCAN on three strongly magnetic metals, the net moment's fall with pressure was within 12% of the measured one in two of them, but three times too small in YFe₂, and in 29 crystals whose d ln m/d ln V was 1 or more, another meta-GGA found no magnetic order in half, and typically differed by a factor of two in the rest."}, "notes": ["The values leave out spin–orbit coupling."], "caution": "The crystal's structure or ground state is in some doubt; see the notes after the results.", "structure": {"cell": {"a": 3.913, "c": 3.578}, "sites": [["Ti", "1a", 0, 0, 0], ["Ir", "2e", 0, 0.5, 0.5], ["Cu", "1c", 0.5, 0.5, 0]], "relaxed_in": "r²SCAN", "starting_structure": "a calculated one from the Alexandria database"}, "values": {"log_moment_slope_with_log_volume": 5.09, "hydrostatic_bulk_modulus_GPa": 259}, "ground_state": {"method": "r²SCAN", "program": "dft", "energy_above_hull_meV_per_atom": 76, "magnetic_order": "ferromagnetic", "kind_of_order_is_decided_in_this_method": false}, "notes_on_the_results": {"notes": ["With 2% less and more volume (steps of 0.02 in ln V), and the shape and atoms relaxed, in the same magnetic order, the pressure changes by +5.42 and −4.94 GPa, which is a bulk modulus of 259 GPa. Each 1% of volume changes a by 0.32% and c by 0.36%.", "The integral of the spin density's size, which is 0.13 μB per atom, changes by −10.50% when squeezed and by +9.88% when stretched, so d ln m/d ln V is 5.09. The net moment changes by −0.030 and +0.027 μB per formula unit.", "The remaining notes are on the crystal's structure and ground state.", "The magnetic order is undecided, since the lowest states are too close to rank with confidence. DFT often gives a metal weak moments that the real one lacks, so this one's may not be real."]}, "run_times": {"this_property": ["r²SCAN relaxation in a fixed cell, 7 runs (8 atoms, 784 k-points, spin-polarised, 1 step): 15 to 20 s each on 16 vCPUs (Intel Xeon), summing to 2.0 min."]}}